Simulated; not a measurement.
{"formula": "CdZn4Te4S", "space_group": "Imm2", "property": "second-order optical susceptibility", "method": {"name": "r²SCAN perturbation theory to third order, for the electrons at low frequency with the ions held, on the structure from r²SCAN+rVV10", "program": "The DFT code, with our own scripts for the figures over directions", "known_error": "In our tests on 17 crystals with gaps over 1.5 eV in r²SCAN, a main entry was typically 15% from the one measured with infrared light and at worst 3 times it, in NaNO₂, and small entries were far rougher."}, "notes": ["The response has local fields but no excitons, and keeps r²SCAN's own gap, which is about 1.6 eV on its k-mesh, though a mesh can miss the band edges.", "d is half of χ⁽²⁾, in Voigt's notation with x, y and z along a, b and c. Symmetry, and Kleinman's at low frequency, gives the entries that aren't listed, and all change sign in the inverted crystal.", "A powder's d is Kurtz and Perry's root mean square over orientations, which ignores phase matching. The largest d is a size, without its sign.", "A direction in square brackets is a lattice vector's.", "The values leave out spin–orbit coupling.", "The remaining notes are on the crystal's structure and ground state.", "The gap in r²SCAN+rVV10 is typically 20 to 30% too narrow, by our tests.", "With spin–orbit coupling a gap in r²SCAN+rVV10 is usually too narrow, so it needn't be nearer the real one than the gap without."], "structure": {"cell": {"a": 4.276, "b": 21.19, "c": 6.039}, "sites": [["Cd", "2a", 0, 0, 0], ["Zn", "4d", 0, 0.2031, 0.0543], ["Zn", "4d", 0, 0.4078, 0.0528], ["Te", "4d", 0, 0.1009, 0.3018], ["Te", "4d", 0, 0.3045, 0.3023], ["S", "2b", 0, 0.5, 0.2638]], "relaxed_in": "r²SCAN+rVV10", "starting_structure": "a calculated one, made by putting other elements into a structure from the Materials Project or the Crystallography Open Database and relaxing it with the learned potential PET-OMat"}, "values": {"powder_d_pm_per_V": 36.7, "largest_d_with_pump_and_harmonic_polarised_alike_pm_per_V": 52.4, "light_polarised_for_that_d": "along [201]", "d_pm_per_V": {"d31": -45.4, "d32": 41.4, "d33": -0.03}, "refractive_indices_for_light_polarised": {"along a": 2.727, "along b": 2.703, "along c": 2.728}, "miller_ratio_pm_per_V": 0.14}, "ground_state": {"method": "r²SCAN+rVV10", "program": "dft", "energy_above_hull_meV_per_atom": 28, "magnetic_order": "none"}, "notes_on_the_results": {"notes": ["Miller's ratio is the powder's d over the cube of the mean linear susceptibility. The run bounds its own numerical error at 0.02 pm/V in an entry of d."]}, "run_times": {"this_property": ["r²SCAN DFPT Raman tensors and χ⁽²⁾ with their ground state (10 atoms, 48 k-points, 1,500-point k-mesh for the density and further k-points of its own for the field's response): 19 min on 16 vCPUs (AMD EPYC)."]}}